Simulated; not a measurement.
{"formula": "MgHgNpI6", "space_group": "P312", "property": "altermagnetism and spin splitting", "method": {"name": "r²SCAN+rVV10", "program": "dft", "known_error": "Its classing of a given order agreed with a second analysis for all 137 antiferromagnets in our tests, so it is as sure as the calculated order and structure."}, "notes": ["The values leave out spin–orbit coupling.", "The remaining notes are on the crystal's structure and ground state.", "A partly filled 5f shell has several states in r²SCAN, and a calculation can end in one that is up to 0.1 eV per atom above the lowest, with another gap and another ranking of the magnetic orders.", "The moments on neptunium are the spins alone, without the orbital moment, which opposes the spin and is usually as large or larger. The real moments on neptunium, and their order, may be quite different, or they may vanish.", "r²SCAN puts the filled 5f levels of neptunium too high and the empty ones too low, so the real gap may be much wider than r²SCAN's, as it was by 1.5 to 2 eV in our tests of three dioxides.", "r²SCAN+rVV10 can choose the wrong magnetic order, or give one to a crystal that really has none."], "caution": "The crystal's structure or ground state is in some doubt; see the notes after the results.", "values": {"is_altermagnet": false, "largest_spin_moment_within_a_sphere_μB": 3.24}, "structure": {"cell": {"a": 7.435, "c": 8.32}, "sites": [["Mg", "1a", 0, 0, 0], ["Hg", "1d", "1/3", "2/3", 0.5], ["Np", "1e", "2/3", "1/3", 0], ["I", "6l", 0.3252, 0.0139, 0.2076]], "relaxed_in": "r²SCAN+rVV10", "starting_structure": "a calculated one from the Alexandria database"}, "ground_state": {"method": "r²SCAN+rVV10", "program": "dft", "energy_above_hull_meV_per_atom": 143, "magnetic_order": "antiferromagnetic"}, "notes_on_the_results": {"notes": ["In the calculated order, spins are parallel out to 7.43 Å, and opposed in all of the Np–Np pairs at 8.32 Å and in all at 11.16 Å. The real crystal's pattern can be another.", "It isn't an altermagnet, since a translation takes one spin's atoms to the other's, which makes the two spins' bands the same at every k-point. None of the orders that were searched is one.", "The remaining notes are on the crystal's structure and ground state.", "The crystal's strongest bonds, judged by their lengths, formed layers before its relaxation, and now form a three-dimensional network.", "The ground state's band edges weren't searched for again with spin–orbit coupling, so its gap with that may be too wide."]}}